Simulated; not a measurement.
{"formula": "V4SnC2S", "space_group": "P-6m2", "property": "orbital make-up of the electronic states", "method": {"name": "r²SCAN, with Löwdin's projections of the states", "program": "our DFT code", "known_error": "In our tests on 61 crystals, our DFT code and VASP agreed within 0.05 eV on a centre and 1 point on a share nine times in ten, but another choice of orbitals often changes a share by 10 to 60% of itself, and typically moves a centre by 0.1 eV, or by 0.3 for an early metal's d and 0.7 for a metal's p."}, "notes": ["Our DFT code projects the states on free atoms' orbitals, made orthogonal by Löwdin's method, and our own script averages over energy, so counts and shares are approximate.", "A shell's centre is the mean energy of the middle 80% of its filled states, over all its element's atoms, and its marks are the means around their 10% and 90% points. Its count includes its share of the bonds, so a formally empty shell has one too.", "Energies are from the Fermi level, and states are counted down to −17 eV. A shell may have gaps between its marks, so its centre is a mean and needn't be a level. Weight in a distant band can pull a mark far out, and the centre too.", "Densities of states are of both spins, and are converged to about 5%, except beside narrow peaks and in dips. Those at the Fermi level are averaged over about 0.1 eV, so beside a steep edge they take in its tail.", "The rest of the states lies in shells that aren't named, such as most elements' outer s, or in no orbital, as between the atoms. Most metals' empty p shells aren't projected on, so their neighbours' counts and shares take in part of that weight.", "These states are calculated without spin–orbit coupling, which would split Sn 5p.", "The remaining notes are on the crystal's structure and ground state.", "r²SCAN can give a metal moments that are too large, or that the real one lacks, and can choose the wrong order."], "structure": {"cell": {"a": 3.111, "c": 11.827}, "sites": [["V", "2g", 0, 0, 0.3622], ["V", "2h", "1/3", "2/3", 0.1924], ["Sn", "1a", 0, 0, 0], ["C", "2i", "2/3", "1/3", 0.2727], ["S", "1d", "1/3", "2/3", 0.5]], "relaxed_in": "r²SCAN", "starting_structure": "a calculated one from the Open Quantum Materials Database"}, "values": {"filled_shells": {"V 3d": {"electrons_per_atom": 3.9, "centre_eV": -2.86, "lower_mark_eV": -7.1, "upper_mark_eV": -0.4}, "Sn 5s": {"electrons_per_atom": 1.4, "centre_eV": -7.86, "lower_mark_eV": -11.0, "upper_mark_eV": -3.2}, "Sn 5p": {"electrons_per_atom": 2.8, "centre_eV": -3.93, "lower_mark_eV": -8.8, "upper_mark_eV": -1.5}, "C 2p": {"electrons_per_atom": 3.4, "centre_eV": -4.57, "lower_mark_eV": -6.2, "upper_mark_eV": -3.3}, "S 3p": {"electrons_per_atom": 4.6, "centre_eV": -5.75, "lower_mark_eV": -7.8, "upper_mark_eV": -3.1}}, "states_at_the_fermi_level_per_eV_per_atom": 0.5, "mean_states_per_eV_per_atom_in_ranges_from_the_fermi_level": {"−1.5 to 0 eV": 0.45, "−0.3 to 0 eV": 0.5, "0 to 0.3 eV": 0.64, "0 to 1.5 eV": 1.03}, "shares_at_the_fermi_level_percent": {"V 3d": 88, "Sn 5p": 4, "C 2p": 3, "S 3p": 2, "Sn 5s": 1, "the rest": 3}, "states_at_the_fermi_level_per_eV_per_atom_of_its_element": {"V 3d": 0.88, "Sn 5s": 0.033, "Sn 5p": 0.16, "C 2p": 0.059, "S 3p": 0.068}}, "ground_state": {"method": "r²SCAN", "program": "our DFT code", "energy_above_hull_meV_per_atom": 83, "magnetic_order": "antiferromagnetic"}, "notes_on_the_results": {"notes": ["Within 1.5 eV of the Fermi level the density of states, per eV and atom and averaged over about 0.1 eV, is highest (1.35) at +1.40 eV. Within 1.5 eV of the Fermi level it is lowest (0.27) at −1.15 eV."]}, "run_times": {"this_property": ["Our DFT code, r²SCAN single point with density of states (16 atoms, 507 k-points, 1,728-point k-mesh for the density of states, spin-polarised): 51 s on 16 vCPUs (AMD EPYC)."]}}